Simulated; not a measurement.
{"formula": "SmBiO2Br2", "space_group": "P4mm", "property": "band gap", "method": {"name": "HSE06, without phonons or spin–orbit coupling, but for the values that name the coupling", "program": "Our DFT code (and our DFT code for the ground state's spin–orbit coupling)", "known_error": "In our tests on 56 compounds of Tl, Pb or Bi, HSE06 without spin–orbit coupling missed the measured gap by 0.5 eV on average, and was usually too wide."}, "notes": ["Real 4f levels can lie within the gap, and absorb light below it.", "In our tests on 16 gaps under 4 eV, HSE06 with the coupling was 0.2 eV narrower than measured on average, and it can be 1 eV narrower in an ionic crystal.", "The remaining notes are on the crystal's structure and ground state.", "Sm is calculated as trivalent, with its 4f electrons held in the core, so their moment and levels are left out. Its PAW file is pslibrary's, regenerated with an added f projector that was set by agreement with VASP.", "Sm's empty 4f level may really lie below the conduction band, and narrow the gap."], "values": {"band_gap_eV": 3.23, "gap_type": "indirect", "valence_top_at": "R", "conduction_bottom_at": "Z", "least_direct_gap_eV": 3.61, "least_direct_gap_at": "Z", "band_gap_with_spin_orbit_eV": 2.82, "least_direct_gap_with_spin_orbit_eV": 3.17}, "structure": {"cell": {"a": 3.936, "c": 7.892}, "sites": [["Sm", "1a", 0, 0, 0], ["Bi", "1b", 0.5, 0.5, 0.306], ["O", "2c", 0.5, 0, 0.1538], ["Br", "1a", 0, 0, 0.5122], ["Br", "1b", 0.5, 0.5, 0.8139]], "relaxed_in": "r²SCAN+rVV10", "starting_structure": "a calculated one from the Open Quantum Materials Database"}, "ground_state": {"method": "r²SCAN+rVV10", "program": "Our DFT code, and our DFT code for spin–orbit coupling", "energy_above_hull_meV_per_atom": 0, "band_gap_eV": 2.71, "band_gap_with_spin_orbit_eV": 2.3, "magnetic_order_without_4f_moments": "none"}, "notes_on_the_results": {"notes": ["The gap with spin–orbit coupling is HSE06's, less the 0.41 eV that the coupling takes from the gap in r²SCAN+rVV10 on this structure. That is only an estimate. The least direct gap with it is estimated in the same way. HSE06 itself wasn't run with the coupling, which the build that ran it can't add with 4f electrons in the core.", "The remaining notes are on the crystal's structure and ground state.", "The earlier builds can't add it with PAW files that hold 4f electrons in the core. The two runs' gaps are 2.30 eV with the coupling and 2.71 eV without it, and the gap that is given adds that change to the ground state's own."]}, "run_times": {"this_property": ["Our DFT code, HSE06 single point with band energies (6 atoms, 64 k-points, bands at 1 k-point): 11 s on 16 vCPUs (AMD EPYC)."]}}